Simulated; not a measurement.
{"formula": "InAlN2", "space_group": "I-42d", "property": "point defect", "of": {"defect": "interstitial Al"}, "method": {"name": "r²SCAN supercell at one k-point, searched from several starting structures in PBEsol, relaxed in VASP, given its energies by single points in our DFT code, corrected for its size, and set against HSE06's band edges", "program": "VASP 6.6.1 for the supercells' structures, with our DFT code for their energies, our DFT code for the band edges and the permittivity, and pydefect 0.10.1 for the correction", "known_error": "This sort of defect wasn't checked systematically, but donors' levels deeper than 0.1 eV were 0.4 eV from measured ones on average, and anion vacancies' 0.6 eV; formation energies were 0.5 eV off for Schottky and Frenkel pairs, nearly all in halides, and a like calculation of neutral oxygen vacancies was 0.8 eV off. All those tests but the oxygen vacancies' had VASP's energies for the supercells, and not our DFT code's. The cells weren't relaxed again in our DFT code, which would usually change the energies only slightly."}, "notes": ["Charges from +3 to +1 were calculated, in a supercell of 80 atoms whose images lie 10.3 Å apart. There, at one mean-value k-point, away from Γ, VASP relaxed six defect structures with PBEsol, and then, with r²SCAN, the best at each charge that the defect held. A relaxation stops, often at its first step in the second functional, once it is predicted to gain under 4 meV more in the first or 8 meV in the second, and that gain is counted. One that runs out of steps may have up to 50 meV left. The size correction (after Kumagai and Oba) uses a static permittivity of 10.1 to 10.4 by axis.", "The remaining notes are on the crystal's structure and ground state.", "The gap in r²SCAN is typically 20 to 30% too narrow, by our tests."], "caution": "Some of these results are doubtful; see the notes after them.", "structure": {"cell": {"a": 4.707, "c": 9.184}, "sites": [["In", "4a", 0, 0, 0], ["Al", "4b", 0, 0, 0.5], ["N", "8d", 0.2985, 0.25, 0.125]], "relaxed_in": "r²SCAN", "starting_structure": "a calculated one from the Alexandria database"}, "values": {"host_band_gap_eV": 2.54, "stable_charges": [3, 2], "further_charges_may_be_stable": true, "transition_levels": [{"charges": "+3/+2", "above_valence_band_eV": null, "below_conduction_band_eV": null}], "formation_energy_with_fermi_level_at_valence_band_top_eV": {"+3": -0.74, "+2": null}, "formation_energy_with_fermi_level_in_mid_gap_eV": 3.06, "growth_for_these_energies": {"chemical_potentials_from_elements_at_0_K_eV": {"Al": -3.06}, "in_equilibrium_with": ["the phases into which the crystal would decompose, in its place", "elemental In", "solid AlN from the Materials Project"]}}, "ground_state": {"method": "r²SCAN", "program": "our DFT code", "energy_above_hull_meV_per_atom": 35, "magnetic_order": "none"}, "notes_on_the_results": {"notes": ["Aligned by the mean electrostatic potential, HSE06's valence-band top lies 0.59 eV below r²SCAN's, and its conduction-band bottom 0.11 eV above r²SCAN's, whose gap is 1.84 eV with the supercell's settings. Unless it is said below, a deep level stays put while those edges move, so its depth changes by that edge's shift.", "The formation energies and levels are from single points in our DFT code with r²SCAN, at the same k-point, on the structures that VASP relaxed: the perfect cell's and the defect's at a charge of +3. The elements' energies are our DFT code's too, as the chemical potentials are. The structures, the spins, the orbitals that decide which states count and the band masses are VASP's. So are r²SCAN's own gap and band edges above.", "The level (+3/+2) isn't settled: at a charge of +2, no state was found that holds its electron, but with a calculated band mass of 0.21 free-electron masses that would be bound too tightly for a hydrogen-like model. It isn't known whether the defect can turn negative.", "At a charge of +3, it has 4 N at 1.85 to 1.89 Å.", "By these energies the crystal can't form from N₂ at 1000 K and 1 bar (−1.03 eV for N), so, of the growths that its competing phases allow, the one that needs the least of that gas is taken, whether or not it is the best. These energies put the crystal 35 meV per atom above its competing phases of other formulas, so it is taken as level with them, which narrows the chemical potentials' range or fixes them. From its element at 0 K, whatever else that would form, it costs 3.06 eV less.", "These further numbers aren't settled. With a calculated band mass of 0.21 free-electron masses, a hydrogen-like model would bind the electron at a charge of +2 by roughly 0.25 eV, though it doesn't hold for so tight an orbit.", "Whether a charge more negative than +2 is stable isn't known, since that turns on an energy that this method can't give.", "These numbers aren't settled, and are only for information. With the Fermi level at the valence-band top, the formation energy came out at 1.54 eV or less at a charge of +2, 3.97 eV or less at +1 and 6.48 eV or less at 0. A bound isn't a run's energy, but that of the next charge with a weakly bound carrier added.", "With the Fermi level less than 0.25 eV above the valence-band top its energy is below zero, so it would form until it had pushed the Fermi level back.", "The size correction reaches 2.2 eV, so the energy at a charge of +3 is less sure. Only its likeliest places were calculated, so a lower one may have been missed. Only the nearest neighbours are listed, so longer bonds may be left out. HSE06 often makes so wide a gap too narrow, by a few tenths of an eV or, in the widest, by over 2 eV, so levels may lie further from one edge or both than is given, and one just inside the true gap may be missed. The edges' error also passes into the formation energies of charged states, and of those with a shallow or localised carrier.", "The remaining notes are on the crystal's structure and ground state.", "Another structure of this formula, one from the Materials Project in space group Pna2_1, lies 22 meV per atom below the crystal."]}, "run_times": {"this_property": ["Our DFT code, r²SCAN single point, 3 runs: from 5 s (8 atoms, 5×5×5 k-mesh) to 23 s (80 atoms, 1 k-point) on 4 vCPUs, summing to 46 s.", "Our DFT code, HSE06 single point (8 atoms, 5×5×5 k-mesh): 16 s on 16 vCPUs (AMD EPYC).", "Our DFT code, r²SCAN single point with band energies (8 atoms, 6×6×6 k-mesh, bands at 4 k-points): 7 s on 4 vCPUs (AMD EPYC).", "Our DFT code, r²SCAN DFPT Γ-point phonons, permittivity and Born charges with their ground state (8 atoms, 128 k-points, further k-points of its own for the field's response): 21 s on 16 vCPUs (AMD EPYC).", "pydefect, finite-size charge corrections, 7 runs: 2 s each on 4 vCPUs, summing to 14 s.", "Its runs, timed or not, include those on the perfect crystal, and any on an element, but not those behind its hull of competing phases."]}}